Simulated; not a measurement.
{"formula": "LaFeGe3", "space_group": "I4mm", "property": "surface energy and work function", "of": {"face": "(1 0 1)", "terminations": ["La, with Ge at 0.97 Å beneath it as cut", "Ge, with Ge at 0.71 Å and Fe at 1.65 Å beneath it as cut"]}, "method": {"name": "r²SCAN on a slab", "program": "dft", "known_error": "In our r²SCAN tests on four faces of Fe and Ni, work functions were 0.25 to 1.0 eV too low, and Fe's mean surface energy matched measurement; other magnets' are untested."}, "notes": ["Those differ slightly, which adds to the error of any difference between the runs, and can by itself fail a check.", "The slab was started in the crystal's magnetic order, and no other was tried at the face.", "The surface stress is rough: in our test on one face of a metal, it went from 0.8 to 1.9 N/m with the mesh and the thickness.", "The moments are sizes, for each element's outermost atoms, however deep those lie. Each is within a sphere whose radius is about 0.4 of its atom's shortest bond, so a change in that bond at the face changes the value by that alone.", "The cut breaks 25.1 La–Ge (3.18 to 3.39 Å), 8.4 La–Fe (3.54 Å), 4.2 Fe–Ge (2.37 Å) and 4.2 Ge–Ge (2.82 Å) bonds per nm², for the two new faces together.", "The slab's two sides differ, so its energy and stress are their means, and any pair of numbers is in the order of the terminations.", "The slab is bare and stoichiometric. A learned potential (PET-OMat) chose its cut and starting positions, from which r²SCAN relaxed it, with its middle held. A reconstruction may have been missed, and no other thickness was tried.", "The remaining notes are on the crystal's structure and ground state.", "r²SCAN puts the magnetic metals Cr, Fe and Co too low in energy beside many of their compounds, so one that has been made can seem unstable, most of all where that element is among its competing phases.", "r²SCAN can give a metal moments that are too large, or that the real one lacks, and can choose the wrong order."], "values": {"mean_surface_energy_J_per_m2": 1.17, "work_function_eV": [2.33, 4.86], "mean_tensile_surface_stress_averaged_over_directions_N_per_m": 1.0, "outer_atoms_move_out_from_slab_middle_A": [{"La": -0.27}, {"Ge": -0.01}], "moment_within_spheres_of_topmost_atoms_μB": [{"Fe": 2.26}, {"Fe": 2.15}], "their_moment_within_spheres_in_the_crystal_μB": [{"Fe": 1.71}, {"Fe": 1.71}]}, "structure": {"cell": {"a": 4.404, "c": 9.913}, "sites": [["La", "2a", 0, 0, 0], ["Fe", "2a", 0, 0, 0.33], ["Ge", "2a", 0, 0, 0.5633], ["Ge", "4b", 0, 0.5, 0.2404]], "relaxed_in": "r²SCAN", "starting_structure": "a measured one from the Crystallography Open Database", "slab": {"atoms": 15, "thickness_A": 12.1, "surface_cell": {"a": 4.4, "b": 5.85, "gamma": 112.1}}}, "ground_state": {"method": "r²SCAN", "program": "dft", "energy_above_hull_meV_per_atom": 32, "magnetic_order": "ferromagnetic"}, "notes_on_the_results": {"notes": ["Another cut of this face gives 1.16 J/m², as the mean of its two sides."]}, "run_times": {"this_property": ["The learned potential PET-OMat, first guess at the structure, which DFT may not use (5 atoms): 6 s on 4 vCPUs (AMD EPYC).", "The learned potential PET-OMat, screening and relaxations of candidate slabs, 3 runs (at most 96 atoms): from 28 s (1 face) to 2.0 min (12 faces) on 16 vCPUs (AMD EPYC), summing to 3.1 min.", "r²SCAN relaxation in a fixed cell, 3 runs (spin-polarised, cell with vacuum): from 31 s (15 atoms, 81 k-points, 4 steps) to 4.7 min (30 atoms, 35 k-points, 6 steps) on 16 vCPUs (AMD EPYC), summing to 7.7 min.", "r²SCAN single point, 8 runs (spin-polarised): from 32 s (15 atoms, 169 k-points, cell with vacuum) to 6.2 min (30 atoms, 70 k-points, cell with vacuum) on 16 vCPUs (AMD EPYC), summing to 18 min.", "r²SCAN relaxation in a fixed cell (15 atoms, 81 k-points, spin-polarised, cell with vacuum, 5 steps): 6.0 min on 16 vCPUs (AMD EPYC).", "Together these used 9.3 vCPU-hours.", "These runs were for 4 cuts of its faces together."]}}